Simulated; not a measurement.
{"formula": "Pb2UF8", "space_group": "I4/mmm", "property": "relaxed structure and formation energy", "method": {"name": "r²SCAN+U (U = 1 eV on uranium)", "program": "dft", "known_error": "On oxides and halides of Ce and uranium in our tests, it missed measured formation enthalpies by 0.04 eV per atom on average."}, "notes": ["A learned potential took the relaxation's first steps, and DFT finished it. No distortion of lower symmetry was looked for, except any that an order of spins or orbitals brings, so the crystal may be unstable against one.", "The values with spin–orbit coupling rest on a further run, with no atom moved and the spins started along c. All the others leave it out. Without spin–orbit coupling, the formation energy of a compound of Pb or Bi is probably too low.", "The hull is built from a list of measured and predicted phases of these elements, in the same method. Most of those were relaxed by a learned potential and then loosely by DFT, which in a few left the potential's cell as it was.", "The energies of the metals with a U, and of O₂, F₂ and Cl₂, each have a shift that is fitted to measured formation enthalpies.", "In our tests on fluorides of Cr and Co, the method favoured the metal's higher valence by about 0.2 eV per metal atom, which bears on the energy above the hull.", "The formation energy is relative to fcc Pb, uranium's fitted energy and F₂'s fitted energy.", "The moments on uranium are the spins alone, without the orbital moment, which opposes the spin and is usually as large or larger. The real moments on uranium, and their order, may be quite different, or they may vanish.", "Uranium has no stable isotope, so this crystal is radioactive.", "The formation energy isn't corrected for spin–orbit coupling.", "Without spin–orbit coupling, the gap in r²SCAN+U of a compound of Pb, Bi or Po can be far wider than the real one, as it is in PbTe and Bi₂Te₃.", "With spin–orbit coupling a gap in r²SCAN+U is usually too narrow, so it needn't be nearer the real one than the gap without.", "r²SCAN+U can choose the wrong magnetic order, or give one to a crystal that really has none."], "caution": "Some of these results are doubtful; see the notes after them.", "structure": {"cell": {"a": 5.977, "c": 11.148}, "sites": [["Pb", "4d", 0, 0.5, 0.25], ["U", "2a", 0, 0, 0], ["F", "16m", 0.2183, 0.2183, 0.123]], "relaxed_in": "r²SCAN+U (U = 1 eV on uranium)", "before_relaxation": {"source": "a calculated one, made by putting other elements into a structure from the Materials Project or the Crystallography Open Database and relaxing it with the learned potential PET-OMat", "space_group": "I4/mmm", "cell": {"a": 6.034, "c": 11.232}, "sites": [["Pb", "4d", 0, 0.5, 0.25], ["U", "2a", 0, 0, 0], ["F", "16m", 0.2175, 0.2175, 0.1225]]}}, "values": {"formation_energy_eV_per_atom": -3.189, "energy_above_hull_meV_per_atom": 60, "band_gap_eV": 1.72, "gap_is_direct": true, "least_direct_gap_eV": 1.72, "density_g_per_cm3": 6.71, "volume_Å3_per_atom": 18.1, "magnetic_order": "ferromagnetic", "kind_of_order_is_decided_in_this_method": false, "net_moment_μB_per_formula_unit": 2.0, "band_gap_with_spin_orbit_eV": 1.56, "dimensions_of_bonding": 3, "is_polar": false, "nearest_neighbours_Å": {"U–F": 2.3, "Pb–F": 2.56}, "neighbours": {"Pb": "8 F at 2.56 Å [distorted PbF₈ cube]", "U": "8 F at 2.30 Å [UF₈ cube]", "F": "1 U at 2.30 Å and 2 Pb at 2.56 Å"}, "lowest_mixture_of_other_formulas": [{"formula": "PbUF6", "space_group": "Cmme", "share_of_atoms": 0.727, "formation_energy_eV_per_atom": -3.49, "structure_is_by_analogy": true}, {"formula": "PbF2", "space_group": "Fm-3m", "share_of_atoms": 0.273, "formation_energy_eV_per_atom": -2.571, "structure_is_from": "the Materials Project"}], "energy_above_that_mixture_meV_per_atom": 50}, "notes_on_the_results": {"notes": ["The lowest orders that were compared lie within 1 meV per magnetic atom of each other, so in this method the crystal would order only below about 10 K, if at all, unless other pairs of spins couple more strongly.", "Through its 8 F, Pb shares edges with 4 Pb and 4 U. Through its 8 F, U shares edges with 8 Pb.", "The crystal lies 60 meV per atom above another structure of this formula, one from Alexandria in space group C2/m. That structure has a formation energy of −3.249 eV per atom and 14.7 Å³ per atom, and is listed with 11 atoms in its primitive cell. On its own mesh of k-points, that structure's gap is 2.0 eV in r²SCAN+U (a full calculation may find another magnetic order, and a gap that differs by about 1 eV).", "The magnetic order is undecided, since the lowest states are too close to rank with confidence.", "The gap depends on the order: in r²SCAN+U and on the same k-points, another state, with opposed spins and no net moment, has a gap that is 0.13 eV wider.", "An order of the f orbitals strains the crystal by up to 1.1% and shifts atoms by up to 0.03 Å, which is averaged out in the structure that is given.", "Occupations of the f shells' natural orbitals, out of 1 for each spin, with U = 1 eV on uranium: U, majority 0.99 × 2, 0.10, 0.06 × 2, 0.05, 0.04 and minority 0.10, 0.05 × 3, 0.04, 0.03 × 2. These 5f orbitals are found without spin–orbit coupling, which would mix them, so the real states are combinations of them.", "The electrons with a U may settle in several states, and this is the lowest that a search found in this cell. The orbitals with a U have less symmetry than the starting structure, and the atoms were free to follow. An order of f orbitals can distort a crystal far more here than it really does.", "The band gap is direct, at Γ. Both edges of the gap belong to the majority spin."]}, "run_times": {"relaxation_and_ground_state": ["r²SCAN+U single point, 15 runs: from 10 s (11 atoms, 32 k-points, spin-polarised, light settings) to 52 s (11 atoms, 48 k-points, spin-polarised, light settings) on 4 vCPUs, summing to 6.8 min.", "r²SCAN+U single point, 3 runs (22 atoms, 32 k-points, spin-polarised, light settings): 12 to 22 s each on 16 vCPUs (Intel Xeon), summing to 50 s.", "r²SCAN+U search for the lowest filling of the orbitals, 3 runs (11 atoms, 16 k-points, spin-polarised, light settings): 9 to 65 s each on 4 vCPUs (Intel Xeon), summing to 1.9 min.", "r²SCAN+U relaxation, 3 runs (11 atoms, spin-polarised): from 25 s (48 k-points, 2 steps) to 2.0 min (75 k-points, 14 steps) on 4 vCPUs, summing to 3.4 min.", "r²SCAN+U relaxation, 2 runs (spin-polarised, 2 steps): 16 s (11 atoms, 200 k-points) and 41 s (22 atoms, 100 k-points) on 16 vCPUs (AMD EPYC).", "r²SCAN+U single point with band energies (11 atoms, 200 k-points, bands at 77 k-points, spin-polarised): 5 s on one H100 GPU.", "r²SCAN+U single point with band energies, 2 runs (11 atoms, spin-polarised): 14 s (32 k-points, bands at 12 k-points) and 26 s (200 k-points, bands at 4 k-points) on 4 vCPUs.", "r²SCAN+U+SOC single point with band energies, 2 runs (11 atoms, 32 k-points): 18 s (bands at 12 k-points) and 55 s (with a search for the band edges over many further k-points) on 16 vCPUs (AMD EPYC).", "Together these used 99 vCPU-minutes and 5 s of an H100."]}}